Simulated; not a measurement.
{"formula": "Mg2Fe3O8", "space_group": "C2/m", "property": "electric field gradients and quadrupole couplings", "method": {"name": "r²SCAN+U (U = 2.5 eV on Fe)", "program": "dft", "known_error": "In our tests on 74 crystals, none a known magnet or with a U, 83 quadrupole couplings lay typically 10% from the measured ones, but small ones can be far off, and in four salts with nearly degenerate d orbitals Fe's Mössbauer splittings were mostly 1.6 to 3 times too large."}, "notes": ["The gradients are for atoms at rest. Vzz is the tensor's principal value of largest size. A coupling is the size of eQVzz/h, for the isotope's tabulated quadrupole moment Q (Stone, IAEA, INDC(NDS)-0833, 2021). A site's number counts its element's sites in the structure's order.", "The gradients are those of the magnetic state, whose order, uneven filling of the orbitals or slight distortion can give a site a gradient or an asymmetry that the structure's symmetry forbids. Where it makes a site's atoms differ, the largest is given. An NQR line leaves out the hyperfine field of that order, which would split it.", "The remaining notes are on the crystal's structure and ground state.", "r²SCAN+U can choose the wrong magnetic order, or give one to a crystal that really has none."], "caution": "Some of these results are doubtful; see the notes after them.", "values": {"sites": {"Mg": {"Vzz_1e21_V_per_m2": -0.75, "asymmetry": 0.24, "Vzz_axis": "at 52° to its shortest bond (to O)", "isotope": "25Mg", "quadrupole_coupling_size_MHz": 3.62, "highest_NQR_line_MHz": 1.08}, "Fe1": {"Vzz_1e21_V_per_m2": -3.4, "asymmetry": 0.4}, "Fe2": {"Vzz_1e21_V_per_m2": -1.93, "asymmetry": 0.85}, "O1": {"Vzz_1e21_V_per_m2": 6.07, "asymmetry": 0.83, "isotope": "17O", "quadrupole_coupling_size_MHz": 3.76, "highest_NQR_line_MHz": 1.02}, "O2": {"Vzz_1e21_V_per_m2": -10.4, "asymmetry": 0.4, "isotope": "17O", "quadrupole_coupling_size_MHz": 6.44, "highest_NQR_line_MHz": 1.88}, "O3": {"Vzz_1e21_V_per_m2": 8.32, "asymmetry": 0.6, "isotope": "17O", "quadrupole_coupling_size_MHz": 5.15, "highest_NQR_line_MHz": 1.46}}}, "structure": {"cell": {"a": 10.253, "b": 5.78, "c": 4.937, "beta": 111.61}, "sites": [["Mg", "4i", 0.2767, 0, 0.8491], ["Fe", "2a", 0, 0, 0], ["Fe", "4h", 0, 0.262, 0.5], ["O", "4i", 0.11, 0, 0.4295], ["O", "4i", 0.3927, 0, 0.5755], ["O", "8j", 0.1146, 0.2342, 0.8853]], "relaxed_in": "r²SCAN+U (U = 2.5 eV on Fe)", "starting_structure": "a calculated one from the Alexandria database"}, "ground_state": {"method": "r²SCAN+U", "program": "dft", "energy_above_hull_meV_per_atom": 155, "magnetic_order": "ferrimagnetic"}, "notes_on_the_results": {"notes": ["At Fe1, Fe2, O1, O2 and O3, a coarser mesh of k-points may change the gradient by up to a quarter, or by 0.04 × 10²¹ V/m² where it is small.", "Where the asymmetry is near 1, Vzz's sign and axis say little.", "The remaining notes are on the crystal's structure and ground state.", "Learned potentials relaxed some other structures of this formula and put them higher, and DFT didn't calculate them, so one may still be lower.", "The electrons with a U may settle in several states, and this is the lowest that a search found in this cell.", "The crystal comes out as a metal with its U, which suits insulators: a U favours moments, and an order of charges or orbitals that would open a gap can be missed."]}, "run_times": {"this_property": ["r²SCAN+U single point with electric field gradients, 2 runs (13 atoms, spin-polarised): 72 s (675 k-points) and 2.8 min (1,404 k-points) on 16 vCPUs (Intel Xeon)."]}}